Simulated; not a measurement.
{"formula": "Sc2ZnGa8", "space_group": "P4/mmm", "property": "orbital make-up of the electronic states", "method": {"name": "r²SCAN, with Löwdin's projections of the states", "program": "our DFT code", "known_error": "In our tests on 61 crystals, our DFT code and VASP agreed within 0.05 eV on a centre and 1 point on a share nine times in ten, but another choice of orbitals often changes a share by 10 to 60% of itself, and typically moves a centre by 0.1 eV, or by 0.3 for an early metal's d and 0.7 for a metal's p."}, "notes": ["Our DFT code projects the states on free atoms' orbitals, made orthogonal by Löwdin's method, and our own script averages over energy, so counts and shares are approximate.", "A shell's centre is the mean energy of the middle 80% of its filled states, over all its element's atoms, and its marks are the means around their 10% and 90% points. Its count includes its share of the bonds, so a formally empty shell has one too.", "In our tests against measurement (in arXiv:1505.05245 and arXiv:2007.11150), r²SCAN put the d states of Zn and Cd 1.6 to 3.2 eV too high.", "Energies are from the Fermi level, and states are counted down to −17 eV. A shell may have gaps between its marks, so its centre is a mean and needn't be a level. Weight in a distant band can pull a mark far out, and the centre too.", "Densities of states are of both spins, and are converged to about 5%, except beside narrow peaks and in dips. Those at the Fermi level are averaged over about 0.1 eV, so beside a steep edge they take in its tail.", "The rest of the states lies in shells that aren't named, such as most elements' outer s, or in no orbital, as between the atoms. Most metals' empty p shells aren't projected on, so their neighbours' counts and shares take in part of that weight.", "The d shell of Sc is wide enough to take in part of the neighbours' states, so its weight in the filled states and at the Fermi level can be too high."], "structure": {"cell": {"a": 4.145, "c": 11.094}, "sites": [["Sc", "2g", 0, 0, 0.3203], ["Zn", "1a", 0, 0, 0], ["Ga", "2e", 0, 0.5, 0.5], ["Ga", "2h", 0.5, 0.5, 0.314], ["Ga", "4i", 0, 0.5, 0.1358]], "relaxed_in": "r²SCAN", "starting_structure": "a calculated one from the Alexandria database"}, "values": {"filled_shells": {"Sc 3d": {"electrons_per_atom": 2.1, "centre_eV": -2.39, "lower_mark_eV": -6.4, "upper_mark_eV": -0.4}, "Zn 3d": {"electrons_per_atom": 9.9, "centre_eV": -8.36, "lower_mark_eV": -8.7, "upper_mark_eV": -8.0}, "Ga 4s": {"electrons_per_atom": 1.2, "centre_eV": -6.37, "lower_mark_eV": -10.1, "upper_mark_eV": -1.7}, "Ga 4p": {"electrons_per_atom": 2.1, "centre_eV": -3.95, "lower_mark_eV": -8.8, "upper_mark_eV": -0.9}}, "states_at_the_fermi_level_per_eV_per_atom": 0.36, "mean_states_per_eV_per_atom_in_ranges_from_the_fermi_level": {"−1.5 to 0 eV": 0.35, "−0.3 to 0 eV": 0.32, "0 to 0.3 eV": 0.33, "0 to 1.5 eV": 0.43}, "shares_at_the_fermi_level_percent": {"Ga 4p": 48, "Sc 3d": 28, "Ga 4s": 19, "Zn 3d": 1, "the rest": 5}, "states_at_the_fermi_level_per_eV_per_atom_of_its_element": {"Sc 3d": 0.55, "Zn 3d": 0.023, "Ga 4s": 0.093, "Ga 4p": 0.23}}, "ground_state": {"method": "r²SCAN", "program": "our DFT code", "energy_above_hull_meV_per_atom": 65, "magnetic_order": "none"}, "notes_on_the_results": {"notes": ["Within 1.5 eV of the Fermi level the density of states, per eV and atom and averaged over about 0.1 eV, is highest (0.55) at +1.20 eV. Within 1.5 eV of the Fermi level it is lowest (0.29) at +0.25 eV."]}, "run_times": {"this_property": ["Our DFT code, r²SCAN single point with density of states (11 atoms, 324 k-points, 1,536-point k-mesh for the density of states): 18 s on 16 vCPUs (AMD EPYC)."]}}